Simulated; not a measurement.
{"material": "amorphous Zn₆₁Hf₂₄Mg₁₅ oxide", "family": "amorphous oxide semiconductors", "design": {"base": "Zn", "second": "Hf", "second_percent": 24, "third": "Mg", "third_percent": 15, "fourth": null, "fourth_percent": 0}, "nominal_atomic_percent": {"Hf": 10.71, "Mg": 6.7, "O": 55.36, "Zn": 27.23}, "method": "The learned potential PET-MAD-S 1.6 cooled 6 melts of about 101 atoms (starting temperature 3600 to 4200 K) at 80 to 91 K/ps, with its pressure corrected to DFT's, to 45% of their starting temperature, and then to 300 K in a few ps. r²SCAN+rVV10 then relaxed each glass's atoms and volume at 0 K. Springs kept the hot anions from pairing. So fast a quench leaves more disorder than a real glass has, and the composition may really crystallise or unmix. VASP then calculated the cells in r²SCAN+rVV10 at one k-point, without spin. A cell counts as relaxed if no force is over 0.15 eV/Å. A learned potential proposes how the ions follow a strain or a field, and directions in which it slides are pinned. That can leave one cell's modulus a fifth too high. The moduli are Voigt's averages, an upper bound. Neighbours are counted within 1.32 times the cation's usual distance to its three nearest anions, and their means are over the cations. The mean bond length averages each kind of bond's median. The formation energy is from the elements' crystals and molecules, whose runs had their own cutoff and k-meshes, with no correction. The electrons' responses are plain r²SCAN's. The spectrum is of independent electrons on a finer mesh, with the empty bands raised by HSE06's shift. Tauc's line is fitted where α is 30,000 to 200,000 per cm, and no gap is given where it ends well below the cells' lowest transitions. The index is at 633 nm, from ε∞ in a finite field, with that spectrum's dispersion.", "check_against_measurements": {"summary": "Against measurements on dense films and bulk glasses of oxides and oxynitrides, this method's mean error, and its root-mean-square error in a change, were: density 1% low and 5% (45 cases); Young's modulus 18% low and 21% (29 cases); index 1% high and 3% (34 cases); dielectric constant κ 3% low and 37% (76 cases); Tauc gap 13% low and 23% (31 cases, and 1 with no value). Over amorphous materials of all sorts, they were 1% high and 2% for 50 bond lengths, and 1% high and 13% for 53 coordination numbers. No formation energy or thermal conductivity was compared.", "properties": {"density": {"bar": "met", "least_change_taken_as_resolved": "12%"}, "Young's modulus": {"bar": "missed, with an error in a change of 21% (23% among films), against a bar of 11% and 64% for predicting no change", "least_change_taken_as_resolved": "26%"}, "refractive index": {"bar": "missed, with an error in a change of 4.1% among films, against a bar of 3.5% and 19% for predicting no change", "least_change_taken_as_resolved": "7%"}, "dielectric constant κ": {"bar": "missed, with an error in a change of 37% (45% among films), against a bar of 15% and 90% for predicting no change", "least_change_taken_as_resolved": "57%"}, "mean bond length": {"bar": "missed, with an error in a change of 2.7% among films, against a bar of 2% and 22% for predicting no change", "least_change_taken_as_resolved": "4%"}, "mean coordination number": {"bar": "missed, with an error in a change of 13% (15% among films), against a bar of 10% and 69% for predicting no change", "least_change_taken_as_resolved": "17%"}}}, "density_g_per_cm3": {"mean": 6.381, "standard_error": 0.025, "cells": 6}, "youngs_modulus_gpa": {"mean": 105.456, "standard_error": 4.829, "cells": 6}, "refractive_index": {"mean": 1.974, "standard_error": 0.003, "cells": 4}, "static_dielectric_constant": {"mean": 14.545, "standard_error": 0.477, "cells": 4}, "mean_coordination": {"mean": 4.657, "standard_error": 0.016, "cells": 6}, "mean_bond_length_angstrom": {"mean": 2.021, "standard_error": 0.002, "cells": 6}, "formation_energy_ev_per_atom": {"mean": -2.39, "standard_error": 0.007, "cells": 6}, "reuss_lower_bound_on_youngs_modulus_gpa": 95.634, "neighbours": {"Hf": {"O": {"number": 5.831, "median_distance_angstrom": 2.081}}, "Mg": {"O": {"number": 4.756, "median_distance_angstrom": 2.023}}, "O": {"Hf": {"number": 1.128, "median_distance_angstrom": 2.081}, "Mg": {"number": 0.58, "median_distance_angstrom": 2.023}, "Zn": {"number": 2.048, "median_distance_angstrom": 1.988}}, "Zn": {"O": {"number": 4.17, "median_distance_angstrom": 1.988}}}, "notes_on_the_results": {"remarks": ["HSE06's highest filled and lowest empty levels at Γ, which may be a defect's, lie 3.40, 3.39, 3.61, 3.48 eV apart in the cells. It puts the six levels on each side of the gap 1.25 eV further apart, on average, than r²SCAN does.", "No Tauc gap is given, since the fitted line ends below the cells' lowest transitions.", "The cells' own indices are 1.975, 1.967, 1.978, 1.976, and those cells' mean density is 6.375 g/cm³."]}, "run_times": ["melt and quench on the learned potential PET-MAD-S 1.6 (with VASP's single points, to correct its pressure), 6 runs (98 to 103 atoms): 2,176 to 4,044 s each on 16 vCPUs (AMD EPYC, Intel Xeon).", "r²SCAN+rVV10 relaxation in VASP, 6 runs (98 to 103 atoms): 553 to 2,120 s each on 16 vCPUs (AMD EPYC, Intel Xeon).", "r²SCAN response to a field in VASP, 4 runs (99 to 103 atoms): 1,859 to 2,224 s each on 16 vCPUs (AMD EPYC).", "r²SCAN+rVV10 force constants in VASP, 4 runs (99 to 103 atoms): 1,534 to 2,484 s each on 16 vCPUs (AMD EPYC, Intel Xeon).", "r²SCAN+rVV10 elastic constants in VASP, 6 runs (98 to 103 atoms): 1,840 to 3,069 s each on 16 vCPUs (AMD EPYC, Intel Xeon).", "HSE06 levels in VASP, 4 runs (99 to 103 atoms): 292 to 452 s each on 16 vCPUs (AMD EPYC, Intel Xeon).", "r²SCAN optical spectrum in VASP, 4 runs (99 to 103 atoms): 1,165 to 3,802 s each on 16 vCPUs (AMD EPYC, Intel Xeon)."]}